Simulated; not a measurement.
{"formula": "CsErCdSe3", "space_group": "Cmcm", "property": "band gap", "method": {"name": "HSE06, without phonons or spin–orbit coupling", "program": "our DFT code", "known_error": "In our tests on six semiconductors with 4f electrons in the core, HSE06's gap was narrower than the measured one, mostly an edge of absorption, by 0.35 eV on average and by up to 0.6."}, "notes": ["Real 4f levels can lie within the gap, and absorb light below it.", "The remaining notes are on the crystal's structure and ground state.", "Er is calculated as trivalent, with its 4f electrons held in the core, so their moment and levels are left out. Its PAW file is pslibrary's, regenerated with an added f projector that was set by agreement with VASP."], "structure": {"cell": {"a": 4.21, "b": 15.84, "c": 10.998}, "sites": [["Cs", "4c", 0, 0.2568, 0.25], ["Er", "4a", 0, 0, 0], ["Cd", "4c", 0, 0.5436, 0.25], ["Se", "4c", 0, 0.941, 0.25], ["Se", "8f", 0, 0.3801, 0.5421]], "relaxed_in": "r²SCAN+rVV10", "starting_structure": "a calculated one from the Alexandria database"}, "values": {"band_gap_eV": 3.14, "gap_type": "direct", "valence_top_at": "Γ", "conduction_bottom_at": "Γ", "least_direct_gap_eV": 3.14}, "ground_state": {"method": "r²SCAN+rVV10", "program": "our DFT code", "energy_above_hull_meV_per_atom": 0, "band_gap_eV": 2.67, "magnetic_order_without_4f_moments": "none"}, "run_times": {"this_property": ["Our DFT code, HSE06 single point with band energies (12 atoms, 48 k-points, bands at 1 k-point): 4.3 min on 16 vCPUs (Intel Xeon)."]}}